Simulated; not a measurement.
{"formula": "Na3GdBr6", "space_group": "P2_1/c", "property": "electronic permittivity and Born charges", "method": {"name": "HSE06 perturbation theory, with the ions held, on the structure from r²SCAN+rVV10, in its magnetic order", "program": "dft", "known_error": "In our tests of HSE06 on 15 magnetic insulators, beside four in which it gave no value or didn't finish, the electronic permittivity was typically 6% from the measured one, and no crystal's mean error was much over 10%, except in two compounds of Eu, whose values were 20 and 51% too high."}, "notes": ["The indices and the reflectance, at normal incidence, hold well below the gap and above the vibrations, and the polarisability is by Clausius and Mossotti's relation. A single permittivity is a mean over directions, and the single index and the reflectance follow from the mean electronic permittivity. The principal indices are listed lowest first, and the birefringence is their spread.", "Tensors have x along a and y in the plane of a and b, and a Born tensor is that of the atom at its site's listed position, with a row for each direction of the field. An element's sites are numbered in the structure's order.", "The structure's stability wasn't tested in HSE06.", "The remaining notes are on the crystal's structure and ground state.", "The gap of a halide in r²SCAN+rVV10 is typically 25 to 35% too narrow, by our tests.", "r²SCAN+rVV10 can choose the wrong magnetic order, or give one to a crystal that really has none."], "caution": "Some of these results are doubtful; see the notes after them.", "structure": {"cell": {"a": 7.068, "b": 7.68, "c": 12.685, "beta": 122.8}, "sites": [["Na", "2a", 0, 0, 0], ["Na", "4e", 0.2037, 0.0966, 0.7426], ["Gd", "2d", 0.5, 0, 0.5], ["Br", "4e", 0.1029, 0.1793, 0.4282], ["Br", "4e", 0.2555, 0.6862, 0.4219], ["Br", "4e", 0.4072, 0.0593, 0.2558]], "relaxed_in": "r²SCAN+rVV10", "starting_structure": "a calculated one from the Materials Project"}, "values": {"electronic_permittivity": 3.06, "refractive_index": 1.75, "principal_refractive_indices": [1.744, 1.747, 1.755], "birefringence": 0.012, "reflectance_below_the_gap": 0.074, "electronic_polarisability_Å3_per_formula_unit": 28.1, "electronic_permittivity_tensor": [[3.05, 0, 0.02], [0, 3.05, 0], [0.02, 0, 3.07]], "born_charges_e": [{"site": "Na1", "mean": 1.22, "tensor": [[1.19, 0.1, -0.12], [-0.1, 1.26, 0.02], [0.12, 0.07, 1.21]]}, {"site": "Na2", "mean": 1.22, "tensor": [[1.2, 0, 0.06], [0.04, 1.26, 0.02], [-0.01, 0.11, 1.2]]}, {"site": "Gd", "mean": 3.53, "tensor": [[3.54, 0.11, 0.11], [-0.02, 3.55, -0.06], [0.04, 0.06, 3.51]]}, {"site": "Br1", "mean": -1.19, "tensor": [[-1.48, 0.41, -0.17], [0.43, -1.18, 0.12], [-0.17, 0.07, -0.91]]}, {"site": "Br2", "mean": -1.22, "tensor": [[-1.07, -0.41, -0.17], [-0.41, -1.67, -0.32], [-0.17, -0.33, -0.93]]}, {"site": "Br3", "mean": -1.19, "tensor": [[-1.01, 0.06, 0.27], [0.09, -0.83, 0.18], [0.28, 0.15, -1.72]]}]}, "ground_state": {"method": "r²SCAN+rVV10", "program": "dft", "energy_above_hull_meV_per_atom": 19, "magnetic_order": "ferromagnetic", "kind_of_order_is_decided_in_this_method": false}, "notes_on_the_results": {"notes": ["Those differ slightly, which adds to the error of any difference between the runs, and can by itself fail a check.", "The field's k-mesh was a little too coarse. So HSE06's response is corrected by half of the change that PBEsol shows from that mesh to a converged one, since HSE06's electronic permittivity changed by about that share in our tests. Uncorrected, the mean electronic permittivity is 3.02.", "The remaining notes are on the crystal's structure and ground state.", "The magnetic order is undecided, since the lowest states are too close to rank with confidence. The spins lie 7.1 Å or more apart and hardly couple, so they would be paramagnetic at all but the lowest temperatures.", "The gap depends on the order: in r²SCAN+rVV10 and on the same k-points, another state, with opposed spins and no net moment, has a gap that is 0.05 eV wider."]}, "run_times": {"this_property": ["HSE06 single point (20 atoms, 4 k-points, spin-polarised): 29 s on 16 vCPUs (Intel Xeon).", "HSE06 DFPT permittivity and Born charges with their ground state (20 atoms, 4 k-points, spin-polarised): 17 min on 32 vCPUs (Intel Xeon).", "PBEsol single point (20 atoms, 24 k-points, spin-polarised): 22 s on 4 vCPUs (AMD EPYC).", "PBEsol single point (20 atoms, 72 k-points, spin-polarised): 16 s on 16 vCPUs (Intel Xeon).", "PBEsol single point with band energies, 2 runs (20 atoms, 72 k-points, spin-polarised): 22 s (bands at 25 k-points) and 29 s (bands at 54 k-points) on 16 vCPUs (Intel Xeon).", "PBEsol DFPT permittivity and Born charges with their ground state (20 atoms, 4 k-points, spin-polarised): 2.1 min on 16 vCPUs (Intel Xeon).", "PBEsol DFPT permittivity and Born charges with their ground state (20 atoms, 24 k-points, further k-points of its own for the field's response, spin-polarised): 91 s on 16 vCPUs (Intel Xeon).", "Together these used 10 vCPU-hours."]}}